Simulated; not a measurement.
{"formula": "Ba2AgNi3F12", "space_group": "C2/m", "property": "effective masses", "method": {"name": "r²SCAN+U without spin–orbit coupling or phonons, as the bare bands' conductivity masses, averaged over each edge's carriers at 300 K", "program": "The DFT code and BoltzTraP2 26.3.1"}, "notes": ["A carrier's mass is the harmonic mean over directions.", "The distance to the next band is the least at one k-point, among the states within 0.1 eV of the edge.", "A density-of-states mass is that of one band with both spins which would hold as many carriers.", "The moments are held in their order, which a real crystal may have lost at 300 K. Another order, even of nearly the same energy, can halve or double a heavy mass.", "Values are capped at 50 mₑ. A heavier mass is only rough, and the interpolation's noise can make it far too light.", "These masses can depend strongly on the U, and with the same U two codes differed by a quarter in one of our tests. Real carriers in such a crystal may hop as small polarons, which are left out.", "Coordinates of k are in the reciprocal axes of the conventional cell.", "The remaining notes are on the crystal's structure and ground state.", "r²SCAN+U can choose the wrong magnetic order, or give one to a crystal that really has none."], "caution": "Some of these results are doubtful; see the notes after them.", "values": {"electron_mass_mₑ": 14, "electron_masses_by_direction_mₑ": {"along a": 5.9, "along b": 20, "normal to the ab plane": "over 50"}, "electron_density_of_states_mass_mₑ": 8.1, "effective_density_of_conduction_states_at_300_K_per_cm3": 5.7e+20, "conduction_bottom_at": "zone-boundary point k = (1, 0, 0)", "distance_to_the_next_conduction_band_of_its_spin_eV": 4.01, "distance_to_the_conduction_bottom_of_the_other_spin_eV": 3.72, "hole_mass_mₑ": 6.6, "hole_masses_by_direction_mₑ": {"at 12° from the normal to the bc plane": 3.4, "at 12° from c": 12, "along b": 13}, "hole_density_of_states_mass_mₑ": 4.3, "effective_density_of_valence_states_at_300_K_per_cm3": 2.2e+20, "valence_top_at": "Γ", "distance_to_the_next_valence_band_of_its_spin_eV": 0.0, "distance_to_the_valence_top_of_the_other_spin_eV": 0.06}, "structure": {"cell": {"a": 11.837, "b": 7.143, "c": 7.249, "beta": 123.72}, "sites": [["Ag", "2a", 0, 0, 0], ["Ba", "4i", 0.3947, 0, 0.6452], ["Ni", "2c", 0, 0, 0.5], ["Ni", "4e", 0.25, 0.25, 0], ["F", "4i", 0.1577, 0, 0.4895], ["F", "4i", 0.325, 0, 0.0119], ["F", "8j", 0.0694, 0.2172, 0.7187], ["F", "8j", 0.16, 0.1962, 0.1663]], "relaxed_in": "r²SCAN+U (U = 2.4 eV on Ni)", "starting_structure": "a calculated one from the Alexandria database"}, "ground_state": {"method": "r²SCAN+U", "program": "dft", "energy_above_hull_meV_per_atom": 79, "magnetic_order": "ferrimagnetic"}, "notes_on_the_results": {"notes": ["Electrons, whose edge lies at the zone-boundary point k = (1, 0, 0): 5.90 mₑ along a, 20.4 along b and 470 normal to the ab plane, with a harmonic mean of 13.6. Their density-of-states mass, that of one band with both spins which would hold as many carriers as all their valleys do, is 8.06 mₑ. At the edge's own wavevector, the next band of its spin lies 4.45 eV higher. Among the states within 0.1 eV of the edge, that vertical distance falls to about 4.01 eV. The other spin's edge lies about 3.72 eV higher.", "The gap of these bands, 0.73 eV, is well under HSE06's, 1.87, but HSE06 can overstate the gaps of such compounds, so either may be the nearer.", "The remaining notes are on the crystal's structure and ground state.", "The crystal's relaxation moved far from the starting structure.", "The crystal's relaxation began in space group R-3m with 18 atoms in the primitive cell, and didn't keep that symmetry.", "The crystal has moments on Ag, which has no U, and in our tests on such compounds the gap in r²SCAN+U was typically a third of HSE06's."], "on_the_method": {"known_error": "We have no test on magnets or on bands as narrow as its electrons' and holes', whose masses depend strongly on the functional and the U, and whose real carriers often hop as small polarons."}}, "run_times": {"this_property": ["r²SCAN+U single point with band energies, 4 runs (18 atoms, 144 k-points, spin-polarised): from 32 s (bands at 68 k-points) to 89 s (bands at 292 k-points) on 16 vCPUs (AMD EPYC), summing to 4.3 min.", "BoltzTraP2, band interpolation and Boltzmann transport (18 atoms, 7 bands, 320 irreducible k-points): 4 s on 4 vCPUs (AMD EPYC).", "Together these used 69 vCPU-minutes."]}}